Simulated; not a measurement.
{"formula": "SrPd2GeSi", "space_group": "P4/nmm", "property": "electric field gradients and quadrupole couplings", "method": {"name": "r²SCAN", "program": "our DFT code", "known_error": "In our tests on 74 crystals, 83 quadrupole couplings of various elements lay typically 10% from the measured ones, and within 25% four times in five, though small ones can be far off."}, "notes": ["The gradients are for atoms at rest. Vzz is the tensor's principal value of largest size. A coupling is the size of eQVzz/h, for the isotope's tabulated quadrupole moment Q (Stone, IAEA, INDC(NDS)-0833, 2021). A site's number counts its element's sites in the structure's order."], "caution": "Some of these results are doubtful; see the notes after them.", "structure": {"origin_choice": 2, "cell": {"a": 4.358, "c": 10.067}, "sites": [["Sr", "2c", 0.25, 0.25, 0.2517], ["Pd", "2a", 0.75, 0.25, 0], ["Pd", "2c", 0.25, 0.25, 0.6379], ["Ge", "2b", 0.75, 0.25, 0.5], ["Si", "2c", 0.25, 0.25, 0.8833]], "relaxed_in": "r²SCAN", "starting_structure": "a calculated one from the Open Quantum Materials Database"}, "values": {"sites": {"Sr": {"Vzz_1e21_V_per_m2": 1.92, "asymmetry": 0.0, "isotope": "87Sr", "quadrupole_coupling_size_MHz": 14.2, "highest_NQR_line_MHz": 2.36}, "Pd1": {"Vzz_1e21_V_per_m2": 5.94, "asymmetry": 0.0, "isotope": "105Pd", "quadrupole_coupling_size_MHz": 94.8, "highest_NQR_line_MHz": 28.4}, "Pd2": {"Vzz_1e21_V_per_m2": -2.73, "asymmetry": 0.0, "isotope": "105Pd", "quadrupole_coupling_size_MHz": 43.6, "highest_NQR_line_MHz": 13.1}, "Ge": {"Vzz_1e21_V_per_m2": -10.8, "asymmetry": 0.0, "Vzz_axis": "along c", "isotope": "73Ge", "quadrupole_coupling_size_MHz": 51.4, "highest_NQR_line_MHz": 8.57}, "Si": {"Vzz_1e21_V_per_m2": -0.69, "asymmetry": 0.0}}}, "ground_state": {"method": "r²SCAN", "program": "our DFT code", "energy_above_hull_meV_per_atom": 24, "magnetic_order": "none"}, "notes_on_the_results": {"notes": ["By Löwdin's projections, Ge's p orbital along the axis of Vzz holds 1.07 electrons, and the two across it 0.84 each on average. These counts move charge from anions to cations, so they compare only between sites with like neighbours, and to about 0.03 electron. In our tests such counts followed large changes of a gradient, but not always those of about 10%.", "The gradient at Pd1 and Pd2 is what is left of large parts that cancel. In our repeats of gradients over 0.3 × 10²¹ V/m² that passed our other checks, our DFT code's and VASP's sizes differed by over a quarter at 3 of 36 sites of Pd and 12 of 55 of Pt.", "At Sr, Pd1, Pd2 and Si, a coarser mesh of k-points may change the gradient by up to a quarter, or by 0.04 × 10²¹ V/m² where it is small."]}, "run_times": {"this_property": ["Our DFT code, r²SCAN single point with electric field gradients (10 atoms, 2,028 k-points): 14 s on 16 vCPUs (AMD EPYC).", "Our DFT code, r²SCAN single point with electric field gradients (10 atoms, 968 k-points): 23 s on 4 vCPUs (AMD EPYC).", "Our DFT code, r²SCAN single point (10 atoms, 486 k-points): 14 s on 4 vCPUs (AMD EPYC).", "Together these used 6.2 vCPU-minutes."]}}